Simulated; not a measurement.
{"material": "amorphous In₅₇Zn₂₉Al₁₄ oxide", "nominal_atomic_percent": {"Al": 5.94, "In": 24.2, "O": 57.54, "Zn": 12.31}, "how_its_cells_were_made": "The learned potential PET-MAD-S 1.6 cooled 6 melts of about 99 atoms (starting temperature 3100 to 3300 K) at 67 to 73 K/ps, with its pressure corrected to DFT's, to 45% of their starting temperature, and then to 300 K in a few ps. VASP, in r²SCAN+rVV10 without spin, then relaxed each glass's atoms and volume at 0 K. Springs kept the hot anions from pairing. So fast a quench leaves more disorder than a real glass has, and the composition may really crystallise or unmix.", "cell": "Number 4 of 6. One cell's values scatter about the glass's.", "atoms_in_the_cell": {"Al": 6, "In": 24, "O": 57, "Zn": 12}, "structure": {"method": "A learned potential's quench, last relaxed in r²SCAN+rVV10 by our DFT code.", "cubic_cell_side_angstrom": 10.797, "positions_angstrom": {"Al": [[8.24, 5.36, 5.48], [5.95, 8.97, 5.89], [10.76, 2.25, 9.5], [3.23, 10.79, 9.97], [9.74, 7.14, 7.51], [2.62, 2.75, 0.55]], "In": [[5.34, 1.51, 3.73], [2.62, 4.68, 3.34], [0.2, 0.32, 7.25], [0.73, 8.61, 9.39], [9.22, 10.74, 0.29], [2.72, 2.04, 5.34], [3.08, 9.42, 7.0], [1.69, 10.03, 4.16], [0.56, 6.93, 4.74], [9.38, 5.51, 2.4], [0.72, 7.93, 1.79], [5.3, 1.2, 7.52], [3.06, 6.17, 7.04], [8.14, 9.76, 7.78], [8.17, 4.43, 10.4], [7.99, 1.96, 5.76], [6.29, 6.64, 7.89], [0.1, 4.09, 6.83], [5.71, 1.88, 0.33], [3.92, 7.49, 4.13], [3.52, 7.49, 10.29], [9.12, 10.16, 4.13], [8.2, 7.61, 10.78], [6.55, 9.42, 2.34]], "O": [[7.54, 6.16, 9.49], [4.7, 0.81, 9.46], [0.11, 6.22, 6.6], [9.53, 7.37, 1.49], [0.95, 6.05, 2.86], [8.51, 9.97, 2.14], [1.86, 0.2, 6.05], [0.34, 9.61, 0.45], [1.46, 3.15, 10.09], [9.81, 0.88, 5.56], [2.62, 8.74, 2.67], [7.56, 1.07, 3.87], [7.81, 1.55, 0.37], [2.68, 7.8, 8.32], [7.71, 9.53, 5.64], [9.87, 0.68, 8.98], [10.74, 8.76, 3.87], [4.16, 3.32, 0.05], [5.93, 2.22, 5.74], [8.33, 9.4, 9.82], [9.32, 6.1, 4.34], [4.43, 5.89, 2.7], [3.37, 0.66, 3.78], [1.58, 7.05, 10.79], [9.46, 3.41, 9.06], [3.64, 9.38, 0.08], [8.2, 6.52, 6.85], [0.35, 0.58, 3.19], [6.38, 8.68, 7.72], [7.38, 5.19, 1.51], [4.8, 10.33, 6.36], [10.19, 6.97, 9.2], [10.18, 8.95, 7.46], [6.35, 7.98, 0.95], [4.9, 5.07, 7.52], [6.57, 3.24, 9.56], [3.67, 2.48, 7.18], [6.64, 4.99, 4.87], [4.03, 3.39, 4.32], [9.48, 3.28, 2.91], [4.91, 6.1, 10.09], [0.72, 2.31, 7.78], [10.11, 4.77, 0.5], [2.68, 0.97, 0.58], [2.64, 5.89, 5.03], [7.42, 0.96, 7.63], [5.37, 0.29, 1.85], [10.55, 1.64, 0.43], [1.75, 4.95, 8.17], [1.99, 10.35, 8.75], [4.78, 7.5, 6.16], [8.93, 3.81, 6.07], [1.1, 3.35, 5.05], [6.08, 2.86, 2.29], [2.25, 8.38, 5.39], [1.9, 3.28, 2.03], [5.56, 8.84, 4.06]], "Zn": [[3.64, 10.23, 1.92], [0.03, 3.25, 1.47], [6.04, 4.62, 3.08], [0.6, 5.49, 9.93], [10.62, 2.23, 4.13], [8.09, 1.97, 9.1], [5.67, 6.2, 1.11], [4.93, 4.29, 9.36], [5.18, 4.05, 5.83], [2.46, 3.15, 8.42], [7.98, 2.2, 2.3], [0.98, 0.46, 1.4]]}}, "density": {"method": "The volume that VASP's r²SCAN+rVV10 gave after the learned potential's quench.", "known_error": "It was 4% from the measured density (root mean square) in 45 oxide glasses and dense films.", "g_per_cm3": 6.09}, "thermal_conductivity": {"method": "Calculated by the harmonic theory of Allen and Feldman, in r²SCAN+rVV10 without spin, by our plane-wave PAW DFT code. That relaxed the cell's atoms again at its volume, to 0.003 eV/Å, and found its force constants by perturbation theory, at 500 eV and Γ. They were interpolated to 4×4×4 wavevectors, with the long-ranged forces of the Born charges. A mode's diffusivity sums its couplings to the others by the heat flux, and we gave that sum's delta function a Gaussian's standard deviation of 1 meV, which is four spacings of the lower half of the modes. The modes have Bose–Einstein statistics, and the structure is frozen at every temperature. Anharmonicity, the long free paths of sound waves, any electrons' heat and a film's interfaces are left out.", "known_error": "It usually reads low, and it failed its check on films. For about 55 bulk oxide glasses at room temperature, it gave a median 0.8 of the measured value, and 0.65 to 1.1 for eight in ten. About a quarter of those were measured as diffusivities, which we multiplied by our own heat capacities. For 19 oxide and nitride films the median was 0.8 too, but that range was 0.5 to 1.6, and it predicted the changes between one laboratory's films no better than assuming none. In–Zn and In–Ga–Zn oxides read 0.45 to 0.75, and no oxide of Hf or Zr could be checked. Other temperatures are nearly unchecked, and the cold values can be much lower still, as Si₃N₄'s was at 100 K.", "at_300_k_w_per_m_k": 0.771, "along_x_y_and_z_at_300_k_w_per_m_k": [0.789, 0.744, 0.781], "by_temperature_w_per_m_k": {"100 K": 0.443, "150 K": 0.577, "200 K": 0.668, "250 K": 0.729, "300 K": 0.771, "400 K": 0.822, "500 K": 0.849, "600 K": 0.865}}, "dielectric_response": {"method": "Perturbation theory in r²SCAN+rVV10 by our DFT code, on a shifted 2×2×2 mesh, with the ions' part from the harmonic modes at Γ. One soft mode can dominate that part in a cell.", "known_error": "These weren't themselves checked against measurements. In 356 oxide cells both constants were a median 2% above those of a method in VASP, whose static constant erred by about 25% against measured oxides. That one was 1.6 to 1.8 times too high for five of nine films with much La or Zr, and only 0.4 to 0.6 of the four highest measured constants, those of Nb₂O₅, SrTa₂O₆, LaLuO₃ and a bismuth borate.", "electronic_dielectric_constant": 4.23, "static_dielectric_constant": 14.0, "mean_born_charges_e": {"Al": 2.74, "In": 3.22, "O": -2.09, "Zn": 2.14}}, "run_times": ["r²SCAN+rVV10 relaxation, perturbation theory with a field and Allen–Feldman sums in our DFT code (99 atoms): 654 s on 16 vCPUs (AMD EPYC)."]}